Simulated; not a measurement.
{"formula": "Ba2Zn7F18", "space_group": "P-1", "property": "effective masses", "method": {"name": "r²SCAN without spin–orbit coupling or phonons, as the bare bands' conductivity masses, averaged over each edge's carriers at 300 K", "program": "The DFT code and BoltzTraP2 26.3.1", "known_error": "We have no test on bands as narrow as its holes', whose masses depend strongly on the functional, and whose real carriers often hop as small polarons, while in our tests the electrons' masses of 12 semiconductors were 8% off HSE06's."}, "notes": ["A carrier's mass is the harmonic mean over directions.", "The distance to the next band is the least at one k-point, among the states within 0.1 eV of the edge.", "Coordinates of k are in the reciprocal axes of the conventional cell.", "The remaining notes are on the crystal's structure and ground state.", "The gap of a halide in r²SCAN is typically 25 to 35% too narrow, by our tests."], "values": {"electron_mass_mₑ": 0.5, "electron_masses_by_direction_mₑ": {"at 26° from a": 0.49, "at 14° from the normal to the ac plane": 0.5, "at 32° from c": 0.52}, "electron_density_of_states_mass_mₑ": 0.5, "effective_density_of_conduction_states_at_300_K_per_cm3": 8.9e+18, "conduction_bottom_at": "Γ", "distance_to_the_next_conduction_band_eV": 2.55, "hole_mass_mₑ": 9.0, "hole_masses_by_direction_mₑ": {"at 21° from b": 5.0, "at 25° from the normal to the ab plane": 13, "at 8° from the normal to the bc plane": 19}, "hole_density_of_states_mass_mₑ": 13, "effective_density_of_valence_states_at_300_K_per_cm3": 1.2e+21, "valence_top_at": "near k = (0.34, −0.09, 0.47)", "distance_to_the_next_valence_band_eV": 0.0}, "structure": {"cell": {"a": 7.015, "b": 7.298, "c": 7.484, "alpha": 94.25, "beta": 92.98, "gamma": 116.28}, "sites": [["Ba", "2i", 0.3152, 0.689, 0.1316], ["Zn", "1a", 0, 0, 0], ["Zn", "2i", 0.1792, 0.3804, 0.6941], ["Zn", "2i", 0.1913, 0.8717, 0.6794], ["Zn", "2i", 0.391, 0.2693, 0.3773], ["F", "2i", 0.0803, 0.283, 0.9299], ["F", "2i", 0.0925, 0.126, 0.263], ["F", "2i", 0.101, 0.6048, 0.7832], ["F", "2i", 0.1107, 0.7736, 0.4244], ["F", "2i", 0.2835, 0.0093, 0.9442], ["F", "2i", 0.2994, 0.1769, 0.6227], ["F", "2i", 0.3194, 0.5119, 0.4726], ["F", "2i", 0.4797, 0.561, 0.8233], ["F", "2i", 0.4982, 0.9264, 0.6838]], "relaxed_in": "r²SCAN", "starting_structure": "a measured one from the Crystallography Open Database"}, "ground_state": {"method": "r²SCAN", "program": "dft", "energy_above_hull_meV_per_atom": 0, "magnetic_order": "none"}, "run_times": {"this_property": ["r²SCAN single point with band energies, 6 runs (27 atoms, 36 k-points): from 6 s (bands at 1 k-point) to 34 s (bands at 320 k-points) on 16 vCPUs (AMD EPYC), summing to 2.2 min.", "BoltzTraP2, band interpolation and Boltzmann transport (27 atoms, 8 bands, 616 irreducible k-points): 10 s on 4 vCPUs (AMD EPYC).", "Together these used 36 vCPU-minutes."]}}